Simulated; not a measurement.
{"formula": "OsS2", "space_group": "Pa-3", "property": "the gap and the moments in HISS, a hybrid with two range separations", "method": {"name": "a middle-range hybrid, starting from the crystal as relaxed in r²SCAN", "program": "dft", "run_in": "HISS", "in_general": "HISS has exact exchange only at middle range (Lucero et al., 2012). Spin–orbit coupling and zero-point motion are left out. Allowing for those, in our tests it usually beat HSE06 in main-group semiconductors above 1.5 eV (tetrahedral ones mostly within 0.3), copper and silver halides, and wide-gap ionic crystals, though there it stays too narrow. Narrower gaps were too wide, and transition-metal oxides' by up to 3 eV. The DFT code gives the levels and the moments, and our own scripts find the band edges among them.", "caveats": ["The authors of HISS fitted its three parameters partly to the band gaps of a small set of solids, and this crystal may have been among them."]}, "notes": ["The DFT code calculated the crystal as relaxed in r²SCAN, with no atom moved, in HISS, which has exact exchange only at middle range, on PBE: at most 36%, where two electrons are 0.8 Å apart, and none where they meet or are far apart."], "values": {"band_gap_by_HISS_in_eV": 1.13, "excess_of_the_least_direct_gap_over_the_band_gap_by_HISS_in_eV": 0.23}, "structure": {"cell": {"a": 5.638}, "sites": [["Os", "4a", 0, 0, 0], ["S", "8c", 0.385, 0.385, 0.385]], "relaxed_in": "r²SCAN", "starting_structure": "a measured one from the Crystallography Open Database"}, "notes_on_the_results": {"notes": ["Band gap (HISS): 1.13 eV, indirect, from a point near k = (0.45, 0, 0) to Γ. The least direct gap is 1.36 eV, at Γ. r²SCAN's own gap is 0.15 eV, and its least direct gap is 0.44 eV. Here k is in the reciprocal axes of the conventional cell."]}, "run_times": {"this_calculation": ["HISS single point with band energies, 2 runs (12 atoms, 5×5×5 k-mesh, bands at 3 k-points): 51 s to 2.2 min each on 16 vCPUs (AMD EPYC)."]}}